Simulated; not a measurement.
{"material": "amorphous SiO₂/largely crystalline HfO₂ with an oxide layer of 75% Lu and 25% La", "family": "dipole layers between amorphous silica and largely crystalline hafnia", "design": {"dopant": "La", "codopant": "Lu", "share": 75}, "added_cations_1e14_per_cm2": {"La": 1.81, "Lu": 5.44}, "method": "Learned potentials made this structure. NEP89 quenched the two films, and PET-MAD relaxed them, and then, with every mass set to 25 u, melted the middle of the stack at 5000 K, held it at 3200 K for 4.5 ps, cooled it to 1400 K in 9 ps and then to 100 K, and relaxed it. r²SCAN at 500 eV (PAW, Γ point, dipole correction) then relaxed it for up to 12 steps, towards 0.12 eV/Å. Atoms tagged 0 stayed where the potentials put them, and those tagged 2 moved as one body. The undoped stacks' and crystalline oxides' values were calculated beforehand in the DFT code, with the same PAW files. A threshold shift is the vacuum step of a blank, which is the same stack with a layer of HfO₂, less this stack's.", "check_against_measurements": "This method missed its check: for six elements, differences between mean shifts were 0.32 V off, where 0.25 was allowed and predicting no change gives 0.44. That supports a large change's direction, and not its size. The other quantities are unchecked. No measured shift was compared for Lu.", "limits": "There is no silicon channel, gate metal or fixed charge, and the layer was put at the interface by hand. The potentials have no explicit long-range electrostatics. PET-MAD's energies favour large dipoles more than r²SCAN's do, so it probably exaggerates differences between layers. The slab's free faces can set its gap. The melt's height is fixed by an assumed volume for each oxide, which the added thickness mostly repeats.", "note": "This is one small glass. Its step scatters from glass to glass by 0.6 to 1.2 V, depending on the layer, so only the mean of many is a prediction. A state's shares are as the DFT code divides it among the atoms, and another division would give other shares.", "zero_of_the_shifts": "The blank only adds HfO₂ to HfO₂, which should shift nothing, yet its vacuum step lies 0.26 ± 0.05 V from that of the stack with no layer, for an unknown cause. So the zero of these shifts is unsure by about that much, and those from the blank were mostly more negative than the measured ones.", "threshold_shift_of_all_cells_V": {"mean": -0.294, "standard_error": 0.073, "cells": 128, "mean_from_the_stack_with_no_layer": -0.029}, "r2SCAN": {"vacuum_step_hafnia_less_silica_eV": -1.634, "slab_gap_eV": 3.877, "highest_filled_state_shares": {"Si": 0.02, "O": 0.91, "Hf": 0.0, "La": 0.0, "Lu": 0.07}, "lowest_empty_state_shares": {"Si": 0.0, "O": 0.4, "Hf": 0.6, "La": 0.0, "Lu": 0.0}, "threshold_shift_V": -0.387, "largest_force_left_eV_per_angstrom": 0.425, "dopants": {"La": {"effective_coordination_number": 5.32, "oxygen_bond_angstrom": 2.438, "share_of_its_oxygens_on_Si": 0.38, "share_of_its_oxygens_on_Hf": 0.62}, "Lu": {"effective_coordination_number": 5.06, "oxygen_bond_angstrom": 2.205, "share_of_its_oxygens_on_Si": 0.52, "share_of_its_oxygens_on_Hf": 0.48}}, "Si_O_Si_bridges": 41, "oxygens_on_one_Si": 14, "O_O_bonds": 0}, "structure_from_the_learned_potentials": {"cell_angstrom": [10.5, 10.5, 29.0], "elements": "Si O O Si O O Si O O O O O O O O O O O Si Si O Si O O O O Si Si O O Si O O Si Si O Si O Si Si O O O O Si Si O O O O O O O Si Si O O O Si Si Si O O Si O O O Si O O O Si O Hf Hf O Hf O O O Hf O O Hf O O O O O O Hf Hf Hf O O O O Hf O Hf Hf O O Hf Hf O O Hf O Hf Hf O Hf O Hf O Hf O O O O O Hf O O Hf O O O Hf O O O O O O O O O O O Hf O Hf O O O La O Lu O Lu O O La Lu O Lu O O O O Lu Lu", "tags": "11011001011100100110111101100100010001010000011110010010001101101000101011122212211221222112121122221112122112222112111122112212112121122122111211111111111111111111", "positions_angstrom": [[4.074, 10.004, 11.501], [3.238, 6.606, 9.819], [6.627, 9.704, 5.381], [9.31, 2.211, 11.707], [8.42, 6.562, 11.984], [6.718, 4.893, 7.575], [4.509, 2.993, 8.288], [5.886, 2.914, 9.133], [7.6, 8.615, 7.673], [1.848, 3.556, 15.256], [2.276, 7.397, 19.837], [6.895, 9.993, 9.829], [5.556, 5.339, 5.238], [1.045, 4.351, 5.898], [4.024, 9.782, 9.876], [8.348, 3.036, 8.238], [1.243, 9.675, 5.512], [7.501, 4.782, 10.112], [1.915, 6.308, 10.747], [0.204, 8.68, 6.288], [4.302, 8.771, 12.527], [6.962, 0.11, 11.345], [5.395, 0.482, 11.795], [0.884, 7.57, 10.364], [4.457, 6.346, 7.357], [7.966, 1.373, 11.299], [9.873, 5.924, 16.371], [7.862, 9.688, 6.458], [9.864, 2.401, 6.201], [1.828, 2.239, 10.512], [4.021, 10.445, 8.397], [7.293, 3.114, 5.79], [2.915, 6.08, 5.264], [0.853, 3.374, 9.846], [3.371, 5.82, 8.42], [4.822, 3.277, 6.708], [7.117, 3.914, 8.818], [9.185, 8.772, 9.966], [1.555, 5.878, 6.154], [7.182, 6.114, 11.044], [3.652, 4.265, 8.837], [3.831, 10.454, 5.277], [1.917, 5.953, 7.735], [3.85, 1.557, 8.487], [6.113, 4.17, 6.236], [1.374, 0.828, 11.175], [6.983, 7.316, 9.897], [9.551, 1.903, 15.382], [7.267, 1.243, 14.566], [1.891, 1.73, 6.13], [5.171, 9.845, 7.416], [9.888, 3.007, 10.41], [8.015, 0.734, 6.946], [0.844, 2.901, 6.635], [8.638, 0.561, 15.082], [9.223, 9.119, 5.78], [2.683, 10.059, 7.562], [0.941, 3.118, 8.248], [0.274, 8.832, 9.506], [7.625, 8.644, 9.301], [2.395, 0.167, 6.075], [0.407, 7.727, 13.674], [7.412, 9.482, 12.392], [8.362, 2.306, 6.767], [0.927, 10.187, 10.088], [4.749, 7.971, 5.358], [0.517, 7.113, 5.897], [4.431, 6.442, 5.743], [1.225, 4.89, 10.296], [0.293, 8.938, 7.895], [8.984, 3.214, 12.877], [5.069, 9.499, 5.817], [9.28, 9.837, 14.233], [6.043, 2.264, 19.587], [9.172, 0.382, 18.329], [3.652, 9.12, 21.943], [4.77, 7.372, 22.232], [6.135, 0.369, 23.704], [4.844, 7.319, 20.069], [3.651, 5.626, 21.944], [4.768, 0.371, 22.229], [4.908, 3.898, 20.115], [3.37, 5.826, 14.906], [7.433, 9.114, 23.333], [3.652, 2.123, 21.941], [10.091, 5.464, 17.989], [8.903, 5.618, 21.944], [6.179, 2.115, 21.746], [8.577, 0.365, 23.754], [2.213, 3.853, 19.687], [6.619, 6.145, 16.08], [2.185, 9.119, 23.336], [1.198, 5.559, 19.565], [3.328, 3.873, 23.756], [5.857, 7.566, 14.91], [2.359, 1.912, 17.578], [8.577, 3.863, 23.753], [4.767, 3.874, 22.229], [8.582, 7.367, 23.76], [7.43, 2.114, 23.33], [3.845, 0.365, 17.754], [4.994, 2.066, 17.955], [8.461, 10.341, 16.535], [2.182, 2.121, 23.332], [3.611, 7.425, 18.325], [0.886, 3.871, 23.705], [8.904, 9.114, 21.943], [1.289, 9.217, 19.592], [2.55, 5.762, 17.923], [10.021, 7.366, 22.235], [10.017, 3.866, 22.23], [0.933, 9.11, 21.752], [7.432, 5.616, 23.333], [10.354, 0.401, 20.058], [6.184, 8.973, 19.656], [3.334, 7.373, 23.762], [1.337, 2.123, 19.567], [7.27, 7.112, 19.425], [4.273, 0.221, 15.894], [5.313, 0.356, 20.031], [6.181, 9.113, 21.748], [6.14, 7.367, 23.706], [1.002, 1.964, 16.035], [2.384, 6.204, 12.283], [6.136, 3.87, 23.704], [2.182, 5.622, 23.336], [2.443, 0.41, 19.679], [0.929, 2.115, 21.748], [7.376, 4.107, 19.667], [8.883, 3.67, 18.468], [6.18, 5.616, 21.747], [10.31, 7.335, 20.099], [0.93, 5.615, 21.75], [10.204, 3.898, 20.063], [7.849, 1.85, 18.732], [3.328, 0.372, 23.754], [8.902, 2.114, 21.94], [5.093, 9.012, 18.016], [0.891, 7.366, 23.711], [0.886, 0.371, 23.705], [10.462, 9.244, 17.992], [6.024, 5.561, 19.649], [8.556, 6.951, 16.461], [10.018, 0.365, 22.23], [2.684, 0.252, 11.942], [7.991, 9.53, 19.15], [0.031, 1.102, 12.068], [3.639, 4.157, 16.559], [5.836, 5.911, 11.883], [9.032, 7.679, 18.535], [2.56, 9.054, 17.877], [4.501, 6.671, 13.232], [0.675, 6.856, 16.133], [10.364, 2.169, 17.958], [5.677, 9.893, 14.4], [9.29, 8.361, 12.442], [7.903, 4.393, 16.896], [1.347, 5.782, 14.229], [9.83, 4.903, 15.138], [6.262, 4.725, 14.865], [5.305, 5.948, 17.67], [1.367, 0.211, 15.403], [8.087, 3.487, 14.698], [0.342, 8.917, 15.434]]}, "structure_after_r2SCAN": {"cell_angstrom": [10.5, 10.5, 29.0], "elements": "Si O O Si O O Si O O O O O O O O O O O Si Si O Si O O O O Si Si O O Si O O Si Si O Si O Si Si O O O O Si Si O O O O O O O Si Si O O O Si Si Si O O Si O O O Si O O O Si O Hf Hf O Hf O O O Hf O O Hf O O O O O O Hf Hf Hf O O O O Hf O Hf Hf O O Hf Hf O O Hf O Hf Hf O Hf O Hf O Hf O O O O O Hf O O Hf O O O Hf O O O O O O O O O O O Hf O Hf O O O La O Lu O Lu O O La Lu O Lu O O O O Lu Lu", "tags": "11011001011100100110111101100100010001010000011110010010001101101000101011122212211221222112121122221112122112222112111122112212112121122122111211111111111111111111", "positions_angstrom": [[3.983, 10.049, 11.438], [3.216, 6.627, 9.801], [6.627, 9.704, 5.381], [9.244, 2.194, 11.668], [8.378, 6.61, 11.971], [6.718, 4.893, 7.575], [4.509, 2.993, 8.288], [5.883, 2.923, 9.138], [7.6, 8.615, 7.673], [1.604, 3.873, 14.866], [1.874, 7.75, 19.356], [6.831, 10.031, 9.786], [5.556, 5.339, 5.238], [1.045, 4.351, 5.898], [3.958, 9.749, 9.844], [8.348, 3.036, 8.238], [1.243, 9.675, 5.512], [7.526, 4.801, 10.096], [1.84, 6.336, 10.643], [0.204, 8.68, 6.288], [4.196, 8.802, 12.428], [6.856, 0.183, 11.291], [5.283, 0.551, 11.699], [0.828, 7.583, 10.276], [4.457, 6.346, 7.357], [7.866, 1.444, 11.214], [9.517, 6.106, 16.021], [7.862, 9.688, 6.458], [9.864, 2.401, 6.201], [1.761, 2.282, 10.54], [4.021, 10.445, 8.397], [7.293, 3.114, 5.79], [2.915, 6.08, 5.264], [0.795, 3.394, 9.831], [3.371, 5.82, 8.42], [4.822, 3.277, 6.708], [7.117, 3.914, 8.818], [9.144, 8.855, 9.966], [1.555, 5.878, 6.154], [7.166, 6.144, 10.996], [3.652, 4.265, 8.837], [3.831, 10.454, 5.277], [1.917, 5.953, 7.735], [3.85, 1.557, 8.487], [6.113, 4.17, 6.236], [1.301, 0.847, 11.139], [6.975, 7.343, 9.862], [8.992, 1.838, 15.586], [7.022, 1.346, 14.114], [1.891, 1.73, 6.13], [5.171, 9.845, 7.416], [9.832, 3.041, 10.412], [8.015, 0.734, 6.946], [0.844, 2.901, 6.635], [8.202, 0.55, 14.889], [9.223, 9.119, 5.78], [2.683, 10.059, 7.562], [0.941, 3.118, 8.248], [0.234, 8.874, 9.489], [7.591, 8.688, 9.292], [2.395, 0.167, 6.075], [0.467, 8.032, 13.43], [7.294, 9.559, 12.343], [8.362, 2.306, 6.767], [0.91, 10.23, 10.02], [4.749, 7.971, 5.358], [0.517, 7.113, 5.897], [4.431, 6.442, 5.743], [1.147, 4.926, 10.214], [0.293, 8.938, 7.895], [9.008, 3.121, 12.933], [5.069, 9.499, 5.817], [9.142, 9.907, 14.268], [5.628, 2.585, 19.147], [8.704, 0.733, 17.744], [3.219, 9.451, 21.481], [4.336, 7.702, 21.77], [5.701, 0.7, 23.242], [4.444, 7.642, 19.621], [3.217, 5.956, 21.481], [4.334, 0.701, 21.767], [4.48, 4.218, 19.634], [3.103, 6.196, 14.809], [7.0, 9.445, 22.87], [3.219, 2.454, 21.479], [9.675, 5.714, 17.645], [8.469, 5.948, 21.481], [5.745, 2.446, 21.283], [8.144, 0.695, 23.292], [1.785, 4.142, 19.359], [6.269, 6.218, 15.772], [1.751, 9.45, 22.874], [0.791, 5.847, 19.145], [2.895, 4.203, 23.293], [5.615, 7.677, 14.639], [1.975, 2.29, 17.172], [8.144, 4.194, 23.291], [4.334, 4.204, 21.767], [8.149, 7.697, 23.298], [6.996, 2.445, 22.868], [3.422, 0.672, 17.329], [4.615, 2.355, 17.483], [7.534, 10.362, 16.207], [1.748, 2.452, 22.869], [3.177, 7.685, 17.837], [0.452, 4.202, 23.243], [8.47, 9.445, 21.481], [0.796, 9.502, 19.089], [2.154, 5.982, 17.575], [9.588, 7.697, 21.773], [9.584, 4.197, 21.768], [0.499, 9.44, 21.29], [6.999, 5.946, 22.87], [9.904, 0.689, 19.559], [5.789, 9.303, 19.19], [2.9, 7.704, 23.3], [0.939, 2.403, 19.164], [6.83, 7.442, 18.807], [3.843, 0.496, 15.487], [4.884, 0.683, 19.576], [5.747, 9.443, 21.286], [5.707, 7.697, 23.244], [0.572, 2.412, 15.687], [2.29, 6.226, 12.176], [5.702, 4.2, 23.242], [1.748, 5.952, 22.873], [2.021, 0.632, 19.157], [0.495, 2.445, 21.285], [6.963, 4.424, 19.307], [8.49, 3.967, 18.151], [5.746, 5.947, 21.285], [9.876, 7.75, 19.586], [0.497, 5.946, 21.288], [9.793, 4.253, 19.692], [7.433, 2.166, 18.334], [2.894, 0.703, 23.292], [8.468, 2.444, 21.478], [4.613, 9.341, 17.59], [0.457, 7.696, 23.248], [0.453, 0.702, 23.243], [10.029, 9.641, 17.403], [5.622, 5.889, 19.226], [8.169, 7.064, 16.01], [9.584, 0.696, 21.768], [2.608, 0.287, 11.909], [7.616, 9.893, 18.759], [-0.084, 1.036, 11.986], [3.365, 4.323, 16.27], [5.789, 5.922, 11.768], [8.602, 8.06, 17.964], [2.053, 9.256, 17.223], [4.367, 6.707, 13.046], [0.271, 7.083, 15.831], [10.009, 2.548, 17.668], [5.419, 9.981, 14.314], [9.177, 8.472, 12.402], [7.484, 4.546, 16.531], [1.159, 5.983, 14.032], [9.571, 4.916, 14.945], [5.796, 4.799, 14.562], [4.878, 6.17, 17.287], [1.064, 0.744, 15.03], [7.685, 3.511, 14.487], [0.528, 9.219, 15.218]]}, "run_times": ["melt and quench of 2 cells with the learned potential PET-MAD, 64 runs (164 atoms): 2,063 to 4,478 s each on 4 vCPUs (AMD EPYC, Intel Xeon).", "r²SCAN relaxation, 128 runs (164 atoms): 134 to 1,118 s each on 16 vCPUs (AMD EPYC, Intel Xeon).", "HSE06 single point, 4 runs (164 atoms): 460 to 933 s each on 16 vCPUs (AMD EPYC, Intel Xeon)."]}